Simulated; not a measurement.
{"formula": "Ba3SrTc2N6", "space_group": "P-3m1", "property": "Bader charges", "method": {"name": "r²SCAN, with Bader's analysis of the density", "program": "our DFT code", "known_error": "In our tests on over 100 crystals, our DFT code's and VASP's mean charges of an element differed by 0.01 e in the median, and by about 0.3 e at most, in perchlorates, where our DFT code's match a calculation with all the electrons."}, "notes": ["A Bader charge is not an oxidation state: in a salt it's usually smaller, and in an alloy it also counts how the atoms share the space.", "Our own script averages the atoms' charges, and gives any maximum of the density on a bond between two like atoms of a non-metal or metalloid to those atoms.", "The remaining notes are on the crystal's structure and ground state.", "The gap in r²SCAN is typically 20 to 30% too narrow, by our tests."], "values": {"mean_charges_e": {"Ba": 1.49, "Sr": 1.55, "Tc": 1.18, "N": -1.4}, "mean_basin_volumes_Å3": {"Ba": 27.6, "Sr": 16.9, "Tc": 21.8, "N": 19.0}}, "structure": {"cell": {"a": 6.348, "c": 7.376}, "sites": [["Ba", "1a", 0, 0, 0], ["Ba", "2d", "1/3", "2/3", 0.2789], ["Sr", "1b", 0, 0, 0.5], ["Tc", "2d", "1/3", "2/3", 0.7628], ["N", "6i", 0.174, 0.826, 0.7304]], "relaxed_in": "r²SCAN", "starting_structure": "a calculated one from the Alexandria database"}, "ground_state": {"method": "r²SCAN", "program": "our DFT code", "energy_above_hull_meV_per_atom": 8, "magnetic_order": "none"}, "run_times": {"this_property": ["Our DFT code, r²SCAN single point with Bader charges (12 atoms, 144 k-points): 31 s on 4 vCPUs (Intel Xeon)."]}}